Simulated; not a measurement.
{"material": "amorphous SiO₂/largely crystalline HfO₂ with an oxide layer of 50% Bi and 50% Sc, at 3.6×10¹⁴ cations/cm²", "family": "thinner and thicker dipole layers between amorphous silica and largely crystalline hafnia", "design": {"dopant": "Sc", "codopant": "Bi", "share": 50, "cations": 4}, "added_cations_1e14_per_cm2": {"Bi": 1.81, "Sc": 1.81}, "method": "Learned potentials made this structure. NEP89 quenched the two films, and PET-MAD relaxed them, and then, with every mass set to 25 u, melted the middle of the stack at 5000 K, held it at 3200 K for 4.5 ps, cooled it to 1400 K in 9 ps and then to 100 K, and relaxed it. r²SCAN at 500 eV (PAW, Γ point, dipole correction) then relaxed it for up to 12 steps, towards 0.12 eV/Å. Atoms tagged 0 stayed where the potentials put them, and those tagged 2 moved as one body. The undoped stacks' and crystalline oxides' values were calculated beforehand in the DFT code, with the same PAW files. A threshold shift is the vacuum step of a blank, which is the same stack with a layer of HfO₂, less this stack's. The blank's layer has as many cations as this one. What HSE06 adds to the blank is taken from a blank with eight. No cell was tested for whether bonds still join the silica to the hafnia.", "check_against_measurements": "At this dose the method failed its check. With La, Al and Y, mean shifts from the blank were 0.165 V off, where predicting no shift gives 0.166, though the three came out in the measured order. From the stack with no layer, which wasn't the check's zero, they were 0.05 V off. The measured values were interpolated or scaled from other doses, and the other elements and quantities are unchecked at this one. No measured shift was compared for Bi. Measured with Sc alone, in other stacks: −0.05 V for a whole film of its oxide, with fixed charge taken out (Adachi et al., ECS Transactions 11(4), 157, 2007).", "limits": "There is no silicon channel, gate metal or fixed charge, and the layer was put at the interface by hand. The potentials have no explicit long-range electrostatics. PET-MAD's energies favour large dipoles more than r²SCAN's do, so it probably exaggerates differences between layers. The slab's free faces can set its gap. The melt's height is fixed by an assumed volume for each oxide, which the added thickness mostly repeats.", "note": "This is one small glass. Its step scatters from glass to glass by 0.6 to 1.2 V, depending on the layer, so only the mean of many is a prediction. A state's shares are as the DFT code divides it among the atoms, and another division would give other shares.", "zero_of_the_shifts": "The blank only adds HfO₂ to HfO₂, which should shift nothing, yet its vacuum step lies 0.21 ± 0.05 V from that of the stack with no layer, for an unknown cause. So the zero of these shifts is unsure by about that much, and those from the blank were mostly more negative than the measured ones.", "threshold_shift_of_all_cells_V": {"mean": -0.332, "standard_error": 0.062, "cells": 126, "mean_from_the_stack_with_no_layer": -0.119}, "r2SCAN": {"vacuum_step_hafnia_less_silica_eV": -0.394, "slab_gap_eV": 4.303, "highest_filled_state_shares": {"O": 0.95, "Si": 0.0, "Hf": 0.05, "Bi": 0.0, "Sc": 0.0}, "lowest_empty_state_shares": {"O": 0.43, "Si": 0.06, "Hf": 0.06, "Bi": 0.29, "Sc": 0.17}, "threshold_shift_V": -1.277, "largest_force_left_eV_per_angstrom": 0.117, "dopants": {"Bi": {"effective_coordination_number": 2.92, "oxygen_bond_angstrom": 2.113, "share_of_its_oxygens_on_Si": 0.67, "share_of_its_oxygens_on_Hf": 0.5}, "Sc": {"effective_coordination_number": 3.98, "oxygen_bond_angstrom": 2.003, "share_of_its_oxygens_on_Si": 0.89, "share_of_its_oxygens_on_Hf": 0.33}}, "Si_O_Si_bridges": 40, "oxygens_on_one_Si": 16, "O_O_bonds": 0}, "structure_from_the_learned_potentials": {"cell_angstrom": [10.5, 10.5, 28.0], "elements": "O Si O O O O O O O O O O O Si Si Si O O Si Si O O O O Si Si O Si Si O Si O Si O O O O Si O Si Si O O O Si O O O O O Si O O O O O O O Si O Si O Si O O Si Si Si Si O O O Hf O O Hf Hf O O O O O O O O O O O O Hf O O O Hf O Hf O O O O O O Hf O Hf O O Hf Hf Hf O O Hf O O O Hf Hf O O O O Hf O Hf Hf O Hf O Hf O Hf O O Hf Hf O O O Hf O O O Hf Bi O Sc O O O O Sc Bi O", "tags": "0110011100010000110011011111000110010011100000101001011000011110001100111112112222211121222111121121222111221121222211221121212211222112221112121111111111", "positions_angstrom": [[9.02, 7.674, 6.152], [7.715, 2.08, 13.184], [5.22, 8.408, 12.272], [6.569, 7.898, 8.762], [5.704, 0.952, 7.804], [3.002, 1.114, 15.612], [3.999, 6.764, 15.161], [2.392, 1.494, 10.165], [7.184, 9.766, 6.214], [5.627, 4.313, 5.586], [6.888, 3.154, 7.471], [8.408, 8.423, 10.798], [9.786, 10.264, 6.112], [10.114, 6.482, 6.49], [3.222, 9.884, 6.432], [6.782, 3.162, 5.843], [2.218, 7.014, 13.116], [3.565, 7.554, 10.536], [4.653, 4.762, 6.852], [9.652, 3.538, 6.127], [5.768, 6.207, 10.546], [1.094, 6.944, 10.721], [3.261, 10.345, 7.984], [5.734, 2.323, 9.881], [3.325, 6.122, 13.89], [2.138, 7.809, 9.838], [1.848, 9.409, 9.796], [0.867, 6.652, 12.289], [9.175, 4.836, 8.749], [6.327, 1.685, 5.352], [5.993, 0.391, 6.28], [6.721, 10.205, 9.966], [2.0, 10.347, 15.41], [0.166, 2.249, 5.985], [3.303, 5.57, 6.427], [0.577, 5.084, 12.712], [5.41, 5.811, 7.818], [2.508, 6.942, 6.844], [7.698, 6.764, 12.728], [6.854, 1.244, 10.467], [7.639, 8.954, 9.46], [2.224, 7.022, 8.437], [3.272, 8.268, 6.352], [9.987, 6.098, 8.082], [8.67, 9.215, 6.643], [1.891, 0.118, 5.811], [0.942, 0.42, 12.135], [4.352, 3.371, 7.688], [8.24, 1.77, 9.848], [10.084, 5.055, 5.68], [0.534, 0.724, 6.514], [9.739, 4.37, 10.177], [1.067, 7.062, 6.133], [3.677, 0.836, 12.317], [7.182, 3.561, 13.393], [8.748, 9.251, 8.264], [8.274, 3.358, 5.271], [9.363, 3.619, 7.71], [5.638, 2.512, 8.277], [6.77, 1.282, 12.095], [8.6, 8.047, 12.401], [4.509, 5.96, 12.679], [1.418, 3.917, 13.557], [4.597, 10.316, 5.712], [0.81, 0.624, 8.144], [6.348, 6.304, 9.018], [2.238, 1.326, 11.841], [4.765, 7.103, 11.465], [2.168, 0.381, 9.034], [7.698, 5.417, 9.013], [6.834, 5.714, 17.893], [1.852, 2.809, 12.443], [0.14, 7.768, 17.12], [0.521, 0.412, 15.078], [9.34, 6.789, 18.197], [2.026, 0.818, 22.296], [2.218, 10.074, 18.6], [0.259, 9.218, 18.922], [3.776, 7.216, 22.728], [3.775, 10.024, 22.669], [7.274, 10.025, 22.677], [7.277, 1.967, 22.727], [3.776, 4.774, 22.674], [7.305, 8.976, 19.165], [7.356, 3.514, 19.145], [3.711, 3.454, 19.111], [9.016, 4.821, 20.72], [10.49, 6.669, 15.501], [9.025, 7.542, 20.913], [9.025, 0.82, 22.299], [5.524, 10.069, 20.715], [1.795, 9.349, 16.725], [5.688, 10.269, 14.671], [5.55, 9.713, 18.478], [9.021, 9.234, 16.674], [2.026, 6.068, 22.301], [8.484, 9.334, 13.402], [4.204, 5.75, 17.945], [9.015, 10.069, 20.715], [6.65, 5.883, 15.177], [7.274, 4.776, 22.682], [5.525, 4.82, 20.72], [5.527, 0.819, 22.3], [5.218, 3.19, 16.926], [5.578, 4.239, 18.54], [3.78, 8.78, 19.071], [3.776, 1.964, 22.727], [0.277, 3.405, 21.201], [0.247, 2.731, 17.237], [3.511, 2.252, 17.173], [2.023, 4.816, 20.718], [9.247, 2.072, 12.53], [3.778, 8.654, 21.198], [2.027, 2.29, 20.909], [5.526, 7.541, 20.915], [2.023, 10.065, 20.714], [2.312, 5.061, 18.541], [8.731, 4.998, 18.562], [0.274, 10.024, 22.666], [0.277, 7.216, 22.727], [9.487, 1.429, 17.958], [4.1, 0.632, 18.234], [0.276, 8.653, 21.197], [7.0, 0.365, 17.422], [7.276, 3.41, 21.204], [8.883, 10.16, 18.498], [7.277, 7.218, 22.729], [3.777, 3.405, 21.2], [0.242, 3.912, 18.923], [7.366, 10.095, 15.655], [0.278, 1.965, 22.726], [9.025, 6.071, 22.304], [5.528, 2.292, 20.915], [2.095, 3.786, 17.005], [5.475, 6.65, 16.572], [5.527, 6.07, 22.305], [9.026, 2.293, 20.913], [0.275, 4.775, 22.672], [1.566, 6.735, 18.014], [4.37, 9.838, 13.377], [1.66, 1.411, 18.014], [2.026, 7.539, 20.911], [9.241, 4.145, 16.792], [7.276, 8.659, 21.201], [10.075, 2.348, 10.518], [2.774, 4.616, 14.119], [9.954, 0.306, 13.481], [10.144, 7.588, 12.69], [0.424, 3.479, 14.761], [5.879, 8.565, 16.801], [2.687, 9.434, 14.264], [6.499, 5.4, 13.343], [9.307, 5.112, 14.89], [8.074, 1.194, 14.528]]}, "structure_after_r2SCAN": {"cell_angstrom": [10.5, 10.5, 28.0], "elements": "O Si O O O O O O O O O O O Si Si Si O O Si Si O O O O Si Si O Si Si O Si O Si O O O O Si O Si Si O O O Si O O O O O Si O O O O O O O Si O Si O Si O O Si Si Si Si O O O Hf O O Hf Hf O O O O O O O O O O O O Hf O O O Hf O Hf O O O O O O Hf O Hf O O Hf Hf Hf O O Hf O O O Hf Hf O O O O Hf O Hf Hf O Hf O Hf O Hf O O Hf Hf O O O Hf O O O Hf Bi O Sc O O O O Sc Bi O", "tags": "0110011100010000110011011111000110010011100000101001011000011110001100111112112222211121222111121121222111221121222211221121212211222112221112121111111111", "positions_angstrom": [[9.02, 7.674, 6.152], [7.873, 2.06, 13.098], [5.449, 8.531, 12.13], [6.569, 7.898, 8.762], [5.704, 0.952, 7.804], [3.275, 1.207, 15.353], [4.098, 6.794, 15.175], [2.462, 1.565, 10.058], [7.184, 9.766, 6.214], [5.627, 4.313, 5.586], [6.888, 3.154, 7.471], [8.443, 8.492, 10.777], [9.786, 10.264, 6.112], [10.114, 6.482, 6.49], [3.222, 9.884, 6.432], [6.782, 3.162, 5.843], [2.271, 7.099, 13.159], [3.654, 7.683, 10.505], [4.653, 4.762, 6.852], [9.652, 3.538, 6.127], [5.774, 6.203, 10.538], [1.218, 6.923, 10.732], [3.261, 10.345, 7.984], [5.775, 2.339, 9.878], [3.418, 6.217, 13.881], [2.198, 7.832, 9.834], [1.843, 9.421, 9.791], [0.952, 6.719, 12.306], [9.175, 4.836, 8.749], [6.327, 1.685, 5.352], [5.993, 0.391, 6.28], [6.708, 10.217, 9.919], [2.34, 10.387, 15.166], [0.166, 2.249, 5.985], [3.303, 5.57, 6.427], [0.636, 5.154, 12.709], [5.41, 5.811, 7.818], [2.508, 6.942, 6.844], [7.842, 6.704, 12.59], [6.903, 1.247, 10.421], [7.635, 8.966, 9.448], [2.224, 7.022, 8.437], [3.272, 8.268, 6.352], [9.987, 6.098, 8.082], [8.67, 9.215, 6.643], [1.891, 0.118, 5.811], [1.093, 0.49, 12.014], [4.352, 3.371, 7.688], [8.274, 1.751, 9.772], [10.084, 5.055, 5.68], [0.534, 0.724, 6.514], [9.739, 4.368, 10.171], [1.067, 7.062, 6.133], [3.843, 1.062, 12.159], [7.31, 3.532, 13.279], [8.748, 9.251, 8.264], [8.274, 3.358, 5.271], [9.363, 3.619, 7.71], [5.638, 2.512, 8.277], [6.865, 1.228, 12.061], [8.662, 8.054, 12.355], [4.598, 6.131, 12.673], [1.542, 3.975, 13.472], [4.597, 10.316, 5.712], [0.81, 0.624, 8.144], [6.348, 6.304, 9.018], [2.36, 1.443, 11.74], [4.856, 7.221, 11.432], [2.168, 0.381, 9.034], [7.698, 5.417, 9.013], [7.148, 5.792, 17.658], [1.914, 2.922, 12.293], [0.449, 7.82, 16.888], [0.831, 0.364, 14.831], [9.662, 6.885, 17.995], [2.378, 0.9, 22.065], [2.558, 10.154, 18.358], [0.612, 9.277, 18.68], [4.127, 7.299, 22.497], [4.127, 10.106, 22.438], [7.626, 10.108, 22.445], [7.629, 2.049, 22.496], [4.128, 4.856, 22.443], [7.649, 9.04, 18.941], [7.692, 3.594, 18.923], [4.05, 3.494, 18.874], [9.368, 4.903, 20.489], [10.669, 6.671, 15.301], [9.376, 7.624, 20.681], [9.377, 0.902, 22.068], [5.876, 10.151, 20.484], [2.166, 9.401, 16.483], [5.922, 10.488, 14.562], [5.893, 9.812, 18.288], [9.356, 9.289, 16.458], [2.378, 6.151, 22.07], [8.51, 9.296, 13.411], [4.528, 5.818, 17.822], [9.366, 10.152, 20.483], [6.759, 5.92, 14.971], [7.625, 4.858, 22.451], [5.876, 4.902, 20.488], [5.879, 0.901, 22.069], [5.536, 3.28, 16.668], [5.911, 4.286, 18.308], [4.133, 8.859, 18.834], [4.127, 2.047, 22.495], [0.628, 3.487, 20.969], [0.571, 2.823, 17.001], [3.834, 2.329, 16.928], [2.375, 4.898, 20.487], [9.366, 2.045, 12.369], [4.129, 8.736, 20.966], [2.378, 2.372, 20.678], [5.878, 7.624, 20.684], [2.375, 10.147, 20.482], [2.622, 5.113, 18.328], [9.049, 5.1, 18.376], [0.625, 10.106, 22.435], [0.628, 7.299, 22.495], [9.845, 1.49, 17.716], [4.437, 0.71, 17.982], [0.628, 8.736, 20.965], [7.347, 0.425, 17.243], [7.628, 3.492, 20.972], [9.23, 10.232, 18.268], [7.629, 7.3, 22.498], [4.128, 3.488, 20.969], [0.588, 4.006, 18.696], [7.603, 10.046, 15.5], [0.629, 2.047, 22.494], [9.376, 6.153, 22.072], [5.88, 2.374, 20.683], [2.431, 3.864, 16.769], [5.716, 6.735, 16.43], [5.878, 6.152, 22.073], [9.378, 2.376, 20.681], [0.626, 4.857, 22.44], [1.891, 6.77, 17.727], [4.725, 10.102, 13.155], [1.996, 1.484, 17.766], [2.377, 7.621, 20.68], [9.493, 4.196, 16.641], [7.627, 8.741, 20.969], [10.14, 2.338, 10.387], [2.91, 4.676, 13.985], [10.117, 0.284, 13.375], [10.242, 7.711, 12.615], [0.597, 3.467, 14.683], [6.229, 8.649, 16.561], [3.089, 9.519, 14.01], [6.582, 5.362, 13.172], [9.429, 5.133, 14.758], [8.35, 1.2, 14.405]]}, "run_times": ["melt and quench of 2 cells with the learned potential PET-MAD, 64 runs (154 atoms): 2,175 to 4,203 s each on 4 vCPUs (AMD EPYC, Intel Xeon).", "r²SCAN relaxation, 128 runs (154 atoms): 75 to 1,168 s each on 16 vCPUs (AMD EPYC, Intel Xeon).", "HSE06 single point, 4 runs (154 atoms): 345 to 671 s each on 16 vCPUs (AMD EPYC, Intel Xeon)."]}